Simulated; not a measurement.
{"formula": "SrCa2Te3", "space_group": "P-3m1", "property": "band gap under pressure", "method": {"name": "r²SCAN+rVV10, from cells of slightly less and more volume with the shape and atoms relaxed, at 0 K", "program": "dft", "known_error": "In our tests of r²SCAN on nine mostly stiff crystals without moments, the gap's dE/d ln V was on average 1.0 eV from the measured one and its dE/dP 7 meV per GPa, though a soft crystal's error per GPa can be many times that."}, "notes": ["The slopes leave out spin–orbit coupling, which can change them.", "The remaining notes are on the crystal's structure and ground state.", "The gap in r²SCAN+rVV10 is typically 20 to 30% too narrow, by our tests.", "With spin–orbit coupling a gap in r²SCAN+rVV10 is usually too narrow, so it needn't be nearer the real one than the gap without."], "values": {"gap_slope_with_pressure_meV_per_GPa": -67.9, "gap_slope_with_log_volume_eV": 2.71, "least_direct_gap_slope_with_log_volume_eV": 1.46, "hydrostatic_bulk_modulus_GPa": 39.9}, "structure": {"cell": {"a": 4.564, "c": 11.18}, "sites": [["Sr", "1a", 0, 0, 0], ["Ca", "2d", "1/3", "2/3", 0.3384], ["Te", "1b", 0, 0, 0.5], ["Te", "2d", "1/3", "2/3", 0.8222]], "relaxed_in": "r²SCAN+rVV10", "starting_structure": "a calculated one from the Open Quantum Materials Database"}, "ground_state": {"method": "r²SCAN+rVV10", "program": "dft", "energy_above_hull_meV_per_atom": 6, "band_gap_eV": 1.92, "band_gap_with_spin_orbit_eV": 1.65, "magnetic_order": "none"}, "notes_on_the_results": {"notes": ["With 2% less and more volume (steps of 0.02 in ln V), and the shape and atoms relaxed, the pressure changes by +0.83 and −0.76 GPa, which is a bulk modulus of 39.9 GPa. Each 1% of volume changes a by 0.34% and c by 0.32%.", "The r²SCAN+rVV10 gap changes by −55 meV when squeezed and by +53 meV when stretched, so dE/d ln V is 2.71 eV and dE/dP is −67.9 meV per GPa.", "The least direct gap changes by −31 meV when squeezed and by +28 meV when stretched, so its dE/d ln V is 1.46 eV and its dE/dP is −36.7 meV per GPa."]}, "run_times": {"this_property": ["r²SCAN+rVV10 relaxation in a fixed cell, 5 runs (6 atoms, 243 k-points): from 5 s (1 step) to 8 s (2 steps) on 16 vCPUs (AMD EPYC), summing to 34 s.", "r²SCAN+rVV10 single point with band energies, 3 runs (6 atoms, 50 k-points, bands at 34 k-points): 8 to 11 s each on 4 vCPUs (AMD EPYC), summing to 28 s.", "Together these used 11 vCPU-minutes."]}}